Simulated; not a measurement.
{"series": "Ions by the loss of O from V(O)X, in the gas", "what_changes": "the ligand X", "about": "These values are gathered from the members' own records, and the series may have further members that aren't given here. A pair of members is compared in the methods that have both. The methods disagree on it if two put it in opposite orders, each by more than any stated margin, and it's otherwise too close to tell if one is within that margin. Signs are counted likewise. A percentage is null where the mean size is within the margin. Agreement between methods doesn't show that they're right.", "quantities": [{"quantity": "the threshold at 0 K of dissociative attachment, with the electron on what is lost, in eV", "methods_and_checks": ["A threshold is the least energy that an electron has to bring for the parts at rest, with no barrier or resonance calculated, and a negative one means that the step gives out energy. Single points in PySCF, in a triple-zeta basis with diffuse functions (quadruple zeta for CCSD(T)), on ωB97X-D3(BJ) structures, with a shared spin–orbit shift and, unless the value is vertical, zero-point energy. A member may never have been made. Each ion has the lowest form that any start reached. Other isomers weren't searched for, and may lie lower. Thresholds of attachment aren't checked against measurements."], "members": [{"member": "e⁻ + V(O)H → VH + O⁻ (X = H)", "note": "ωB97M-V is 0.57 eV from CCSD(T) for this value, so the main value is unsure. CCSD(T) is unsure, since its triples move it by 0.79 eV for this value.", "ωB97M-V": 4.7, "PBE0-D3(BJ)": 4.69, "r²SCAN-D4": 4.97, "B2GP-PLYP-D3(BJ)": 5.17, "CCSD(T)": 5.26}, {"member": "e⁻ + V(O)Me → VMe + O⁻ (X = Me)", "note": "ωB97M-V is 0.56 eV from CCSD(T) for this value, so the main value is unsure. CCSD(T) is unsure, since its triples move it by 0.80 eV for this value.", "ωB97M-V": 4.77, "PBE0-D3(BJ)": 4.78, "r²SCAN-D4": 5.09, "B2GP-PLYP-D3(BJ)": 5.22, "CCSD(T)": 5.34}, {"member": "e⁻ + VOF → VF + O⁻ (X = F)", "note": "ωB97M-V is 0.46 eV from CCSD(T) for this value, so the main value is unsure. CCSD(T) is unsure, since its triples move it by 0.71 eV for this value.", "ωB97M-V": 4.81, "PBE0-D3(BJ)": 4.78, "r²SCAN-D4": 4.96, "B2GP-PLYP-D3(BJ)": 5.25, "CCSD(T)": 5.28}, {"member": "e⁻ + VOCl → VCl + O⁻ (X = Cl)", "note": "ωB97M-V is 0.57 eV from CCSD(T) for this value, so the main value is unsure. CCSD(T) is unsure, since its triples move it by 0.76 eV for this value.", "ωB97M-V": 4.84, "PBE0-D3(BJ)": 4.84, "r²SCAN-D4": 4.97, "B2GP-PLYP-D3(BJ)": 5.31, "CCSD(T)": 5.41}, {"member": "e⁻ + VOBr → VBr + O⁻ (X = Br)", "note": "ωB97M-V is 0.56 eV from CCSD(T) for this value, so the main value is unsure. CCSD(T) is unsure, since its triples move it by 0.79 eV for this value.", "ωB97M-V": 4.82, "PBE0-D3(BJ)": 4.83, "r²SCAN-D4": 4.97, "B2GP-PLYP-D3(BJ)": 5.32, "CCSD(T)": 5.39}, {"member": "e⁻ + VO(NH2) → V(NH2) + O⁻ (X = NH2, amido)", "note": "ωB97M-V is 0.46 eV from CCSD(T) for this value, so the main value is unsure. CCSD(T) is unsure, since its triples move it by 0.69 eV for this value.", "ωB97M-V": 4.69, "PBE0-D3(BJ)": 4.6, "r²SCAN-D4": 4.85, "B2GP-PLYP-D3(BJ)": 5.12, "CCSD(T)": 5.14}, {"member": "e⁻ + VO(OH) → V(OH) + O⁻ (X = OH, hydroxo)", "note": "ωB97M-V is 0.45 eV from CCSD(T) for this value, so the main value is unsure. CCSD(T) is unsure, since its triples move it by 0.68 eV for this value.", "ωB97M-V": 4.85, "PBE0-D3(BJ)": 4.77, "r²SCAN-D4": 4.93, "B2GP-PLYP-D3(BJ)": 5.28, "CCSD(T)": 5.3}, {"member": "e⁻ + VO(OMe) → V(OMe) + O⁻ (X = OMe, methoxo)", "note": "ωB97M-V is 0.43 eV from CCSD(T) for this value, so the main value is unsure. CCSD(T) is unsure, since its triples move it by 0.66 eV for this value.", "ωB97M-V": 4.89, "PBE0-D3(BJ)": 4.81, "r²SCAN-D4": 4.94, "B2GP-PLYP-D3(BJ)": 5.32, "CCSD(T)": 5.33}, {"member": "e⁻ + VO(OiPr) → V(OiPr) + O⁻ (X = OiPr, isopropoxo)", "note": "ωB97M-V is 0.43 eV from CCSD(T) for this value, so the main value is unsure. CCSD(T) is unsure, since its triples move it by 0.67 eV for this value.", "ωB97M-V": 4.89, "PBE0-D3(BJ)": 4.82, "r²SCAN-D4": 4.98, "B2GP-PLYP-D3(BJ)": 5.31, "CCSD(T)": 5.32}], "agreement": {"margin": 0.05, "all methods": {"on_each_member's_sign": {"agree": 9, "disagree": 0}, "on_each_pair's_order": {"agree": 7, "disagree": 7, "too_close_to_tell": 22}}, "PBE0-D3(BJ) against ωB97M-V": {"on_each_member's_sign": {"agree": 9, "disagree": 0}, "on_each_pair's_order": {"agree": 15, "disagree": 0, "too_close_to_tell": 21}, "mean_difference": -0.0378, "mean_absolute_difference_as_percent_of_the_mean_size": 0.9, "mean_absolute_difference_in_changes_between_members_as_percent_of_their_mean_size": 57.1}, "r²SCAN-D4 against ωB97M-V": {"on_each_member's_sign": {"agree": 9, "disagree": 0}, "on_each_pair's_order": {"agree": 8, "disagree": 4, "too_close_to_tell": 24}, "mean_difference": 0.156, "mean_absolute_difference_as_percent_of_the_mean_size": 3.2, "mean_absolute_difference_in_changes_between_members_as_percent_of_their_mean_size": 116.0}, "B2GP-PLYP-D3(BJ) against ωB97M-V": {"on_each_member's_sign": {"agree": 9, "disagree": 0}, "on_each_pair's_order": {"agree": 19, "disagree": 0, "too_close_to_tell": 17}, "mean_difference": 0.449, "mean_absolute_difference_as_percent_of_the_mean_size": 9.3, "mean_absolute_difference_in_changes_between_members_as_percent_of_their_mean_size": 34.6}, "CCSD(T) against ωB97M-V": {"on_each_member's_sign": {"agree": 9, "disagree": 0}, "on_each_pair's_order": {"agree": 13, "disagree": 2, "too_close_to_tell": 21}, "mean_difference": 0.501, "mean_absolute_difference_as_percent_of_the_mean_size": 10.4, "mean_absolute_difference_in_changes_between_members_as_percent_of_their_mean_size": 83.3}}}, {"quantity": "the threshold at 0 K of dissociative ionisation, in eV", "methods_and_checks": ["A threshold is the least energy that an electron has to bring for the parts at rest, with no barrier or resonance calculated, and a negative one means that the step gives out energy. Single points in PySCF, in a triple-zeta basis with diffuse functions (quadruple zeta for CCSD(T)), on ωB97X-D3(BJ) structures, with a shared spin–orbit shift and, unless the value is vertical, zero-point energy. A member may never have been made. Each ion has the lowest form that any start reached. Other isomers weren't searched for, and may lie lower. The check that follows covers only the members that are marked as within it. On 16 measured thresholds of dissociative ionisation (of halomethanes, three hydrides and three carbonyls), ωB97M-V is off by a mean of 0.25 eV (2.1%), which passes the limit of 3% that was set beforehand, as do its trends."], "members": [{"member": "e⁻ + V(O)H → VH⁺ + O + 2 e⁻ (X = H)", "note": "ωB97M-V is 0.51 eV from CCSD(T) for this value, so the main value is unsure. CCSD(T) is unsure, since its triples move it by 1.02 eV for this value.", "ωB97M-V": 13.1, "PBE0-D3(BJ)": 13.19, "r²SCAN-D4": 13.71, "B2GP-PLYP-D3(BJ)": 13.44, "CCSD(T)": 13.61}, {"member": "e⁻ + V(O)Me → VMe⁺ + O + 2 e⁻ (X = Me)", "note": "ωB97M-V is 0.55 eV from CCSD(T) for this value, so the main value is unsure. CCSD(T) is unsure, since its triples move it by 1.03 eV for this value. Its own record has more doubts.", "ωB97M-V": 12.91, "PBE0-D3(BJ)": 12.97, "r²SCAN-D4": 13.54, "B2GP-PLYP-D3(BJ)": 13.25, "CCSD(T)": 13.47}, {"member": "e⁻ + VOF → VF⁺ + O + 2 e⁻ (X = F)", "note": "ωB97M-V is 0.44 eV from CCSD(T) for this value, so the main value is unsure. CCSD(T) is unsure, since its triples move it by 0.89 eV for this value.", "ωB97M-V": 13.6, "PBE0-D3(BJ)": 13.63, "r²SCAN-D4": 14.06, "B2GP-PLYP-D3(BJ)": 13.93, "CCSD(T)": 14.04}, {"member": "e⁻ + VOCl → VCl⁺ + O + 2 e⁻ (X = Cl)", "note": "ωB97M-V is 0.45 eV from CCSD(T) for this value, so the main value is unsure. CCSD(T) is unsure, since its triples move it by 0.93 eV for this value.", "ωB97M-V": 13.7, "PBE0-D3(BJ)": 13.7, "r²SCAN-D4": 14.03, "B2GP-PLYP-D3(BJ)": 14.05, "CCSD(T)": 14.15}, {"member": "e⁻ + VOBr → VBr⁺ + O + 2 e⁻ (X = Br)", "note": "ωB97M-V is 0.46 eV from CCSD(T) for this value, so the main value is unsure. CCSD(T) is unsure, since its triples move it by 0.93 eV for this value. Its own record has more doubts.", "ωB97M-V": 13.67, "PBE0-D3(BJ)": 13.64, "r²SCAN-D4": 13.87, "B2GP-PLYP-D3(BJ)": 14.01, "CCSD(T)": 14.13}, {"member": "e⁻ + VO(NH2) → V(NH2)⁺ + O + 2 e⁻ (X = NH2, amido)", "note": "ωB97M-V is 0.45 eV from CCSD(T) for this value, so the main value is unsure. CCSD(T) is unsure, since its triples move it by 0.86 eV for this value.", "ωB97M-V": 12.64, "PBE0-D3(BJ)": 12.6, "r²SCAN-D4": 13.03, "B2GP-PLYP-D3(BJ)": 12.96, "CCSD(T)": 13.09}, {"member": "e⁻ + VO(OH) → V(OH)⁺ + O + 2 e⁻ (X = OH, hydroxo)", "note": "ωB97M-V is 0.43 eV from CCSD(T) for this value, so the main value is unsure. CCSD(T) is unsure, since its triples move it by 0.82 eV for this value.", "ωB97M-V": 13.05, "PBE0-D3(BJ)": 13.02, "r²SCAN-D4": 13.37, "B2GP-PLYP-D3(BJ)": 13.38, "CCSD(T)": 13.47}, {"member": "e⁻ + VO(OMe) → V(OMe)⁺ + O + 2 e⁻ (X = OMe, methoxo)", "note": "CCSD(T) is unsure, since its triples move it by 0.72 eV for this value.", "ωB97M-V": 12.77, "PBE0-D3(BJ)": 12.67, "r²SCAN-D4": 12.93, "B2GP-PLYP-D3(BJ)": 13.04, "CCSD(T)": 13.08}, {"member": "e⁻ + VO(OiPr) → V(OiPr)⁺ + O + 2 e⁻ (X = OiPr, isopropoxo)", "note": "CCSD(T) is unsure, since its triples move it by 0.71 eV for this value.", "ωB97M-V": 12.64, "PBE0-D3(BJ)": 12.53, "r²SCAN-D4": 12.8, "B2GP-PLYP-D3(BJ)": 12.89, "CCSD(T)": 12.95}], "agreement": {"margin": 0.05, "all methods": {"on_each_member's_sign": {"agree": 9, "disagree": 0}, "on_each_pair's_order": {"agree": 29, "disagree": 3, "too_close_to_tell": 4}}, "PBE0-D3(BJ) against ωB97M-V": {"on_each_member's_sign": {"agree": 9, "disagree": 0}, "on_each_pair's_order": {"agree": 31, "disagree": 0, "too_close_to_tell": 5}, "mean_difference": -0.0144, "mean_absolute_difference_as_percent_of_the_mean_size": 0.4, "mean_absolute_difference_in_changes_between_members_as_percent_of_their_mean_size": 15.8}, "r²SCAN-D4 against ωB97M-V": {"on_each_member's_sign": {"agree": 9, "disagree": 0}, "on_each_pair's_order": {"agree": 29, "disagree": 3, "too_close_to_tell": 4}, "mean_difference": 0.362, "mean_absolute_difference_as_percent_of_the_mean_size": 2.8, "mean_absolute_difference_in_changes_between_members_as_percent_of_their_mean_size": 41.6}, "B2GP-PLYP-D3(BJ) against ωB97M-V": {"on_each_member's_sign": {"agree": 9, "disagree": 0}, "on_each_pair's_order": {"agree": 33, "disagree": 0, "too_close_to_tell": 3}, "mean_difference": 0.319, "mean_absolute_difference_as_percent_of_the_mean_size": 2.4, "mean_absolute_difference_in_changes_between_members_as_percent_of_their_mean_size": 7.2}, "CCSD(T) against ωB97M-V": {"on_each_member's_sign": {"agree": 9, "disagree": 0}, "on_each_pair's_order": {"agree": 31, "disagree": 0, "too_close_to_tell": 5}, "mean_difference": 0.434, "mean_absolute_difference_as_percent_of_the_mean_size": 3.3, "mean_absolute_difference_in_changes_between_members_as_percent_of_their_mean_size": 18.4}}}, {"quantity": "the threshold at 0 K of dissociative attachment, with the electron on what remains, in eV", "methods_and_checks": ["A threshold is the least energy that an electron has to bring for the parts at rest, with no barrier or resonance calculated, and a negative one means that the step gives out energy. Single points in PySCF, in a triple-zeta basis with diffuse functions (quadruple zeta for CCSD(T)), on ωB97X-D3(BJ) structures, with a shared spin–orbit shift and, unless the value is vertical, zero-point energy. A member may never have been made. Each ion has the lowest form that any start reached. Other isomers weren't searched for, and may lie lower. Thresholds of attachment aren't checked against measurements."], "members": [{"member": "e⁻ + V(O)H → VH⁻ + O (X = H)", "note": "ωB97M-V is 0.37 eV from CCSD(T) for this value, so the main value is unsure. CCSD(T) is unsure, since its triples move it by 0.84 eV for this value.", "ωB97M-V": 5.6, "PBE0-D3(BJ)": 5.61, "r²SCAN-D4": 6.02, "B2GP-PLYP-D3(BJ)": 6.02, "CCSD(T)": 5.96}, {"member": "e⁻ + V(O)Me → VMe⁻ + O (X = Me)", "note": "ωB97M-V is 0.37 eV from CCSD(T) for this value, so the main value is unsure. CCSD(T) is unsure, since its triples move it by 0.85 eV for this value.", "ωB97M-V": 5.58, "PBE0-D3(BJ)": 5.66, "r²SCAN-D4": 6.12, "B2GP-PLYP-D3(BJ)": 5.98, "CCSD(T)": 5.95}, {"member": "e⁻ + VOF → VF⁻ + O (X = F)", "note": "CCSD(T) is unsure, since its triples move it by 0.78 eV for this value.", "ωB97M-V": 5.34, "PBE0-D3(BJ)": 5.39, "r²SCAN-D4": 5.77, "B2GP-PLYP-D3(BJ)": 5.73, "CCSD(T)": 5.63}, {"member": "e⁻ + VOCl → VCl⁻ + O (X = Cl)", "note": "ωB97M-V is 0.37 eV from CCSD(T) for this value, so the main value is unsure. CCSD(T) is unsure, since its triples move it by 0.84 eV for this value.", "ωB97M-V": 5.14, "PBE0-D3(BJ)": 5.26, "r²SCAN-D4": 5.6, "B2GP-PLYP-D3(BJ)": 5.55, "CCSD(T)": 5.51}, {"member": "e⁻ + VOBr → VBr⁻ + O (X = Br)", "note": "The methods disagree on the spin of VBr⁻: the sextet is lower in PBE0-D3(BJ) and r²SCAN-D4, by up to 0.15 eV. The relaxed VBr⁻ is taken as the quartet in every method. ωB97M-V is 0.39 eV from CCSD(T) for this value, so the main value is unsure. Its own record has more doubts.", "ωB97M-V": 5.08, "PBE0-D3(BJ)": 5.2, "r²SCAN-D4": 5.55, "B2GP-PLYP-D3(BJ)": 5.5, "CCSD(T)": 5.46}, {"member": "e⁻ + VO(NH2) → V(NH2)⁻ + O (X = NH2, amido)", "note": "CCSD(T) is unsure, since its triples move it by 0.73 eV for this value.", "ωB97M-V": 5.54, "PBE0-D3(BJ)": 5.53, "r²SCAN-D4": 5.96, "B2GP-PLYP-D3(BJ)": 5.91, "CCSD(T)": 5.8}, {"member": "e⁻ + VO(OH) → V(OH)⁻ + O (X = OH, hydroxo)", "note": "CCSD(T) is unsure, since its triples move it by 0.73 eV for this value.", "ωB97M-V": 5.56, "PBE0-D3(BJ)": 5.57, "r²SCAN-D4": 5.91, "B2GP-PLYP-D3(BJ)": 5.94, "CCSD(T)": 5.83}, {"member": "e⁻ + VO(OMe) → V(OMe)⁻ + O (X = OMe, methoxo)", "note": "CCSD(T) is unsure, since its triples move it by 0.73 eV for this value.", "ωB97M-V": 5.62, "PBE0-D3(BJ)": 5.64, "r²SCAN-D4": 5.96, "B2GP-PLYP-D3(BJ)": 6.02, "CCSD(T)": 5.89}, {"member": "e⁻ + VO(OiPr) → V(OiPr)⁻ + O (X = OiPr, isopropoxo)", "note": "CCSD(T) is unsure, since its triples move it by 0.74 eV for this value.", "ωB97M-V": 5.57, "PBE0-D3(BJ)": 5.61, "r²SCAN-D4": 5.96, "B2GP-PLYP-D3(BJ)": 5.97, "CCSD(T)": 5.84}], "agreement": {"margin": 0.05, "all methods": {"on_each_member's_sign": {"agree": 9, "disagree": 0}, "on_each_pair's_order": {"agree": 21, "disagree": 0, "too_close_to_tell": 15}}, "PBE0-D3(BJ) against ωB97M-V": {"on_each_member's_sign": {"agree": 9, "disagree": 0}, "on_each_pair's_order": {"agree": 24, "disagree": 0, "too_close_to_tell": 12}, "mean_difference": 0.0489, "mean_absolute_difference_as_percent_of_the_mean_size": 0.9, "mean_absolute_difference_in_changes_between_members_as_percent_of_their_mean_size": 25.2}, "r²SCAN-D4 against ωB97M-V": {"on_each_member's_sign": {"agree": 9, "disagree": 0}, "on_each_pair's_order": {"agree": 21, "disagree": 0, "too_close_to_tell": 15}, "mean_difference": 0.424, "mean_absolute_difference_as_percent_of_the_mean_size": 7.8, "mean_absolute_difference_in_changes_between_members_as_percent_of_their_mean_size": 32.3}, "B2GP-PLYP-D3(BJ) against ωB97M-V": {"on_each_member's_sign": {"agree": 9, "disagree": 0}, "on_each_pair's_order": {"agree": 23, "disagree": 0, "too_close_to_tell": 13}, "mean_difference": 0.399, "mean_absolute_difference_as_percent_of_the_mean_size": 7.3, "mean_absolute_difference_in_changes_between_members_as_percent_of_their_mean_size": 8.9}, "CCSD(T) against ωB97M-V": {"on_each_member's_sign": {"agree": 9, "disagree": 0}, "on_each_pair's_order": {"agree": 23, "disagree": 0, "too_close_to_tell": 13}, "mean_difference": 0.316, "mean_absolute_difference_as_percent_of_the_mean_size": 5.8, "mean_absolute_difference_in_changes_between_members_as_percent_of_their_mean_size": 26.4}}}]}